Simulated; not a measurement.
{"formula": "Ba3Sr5Cu4Co4O24", "space_group": "Cm", "property": "orbital make-up of the electronic states", "method": {"name": "r²SCAN+U (U = 2.3 eV on Co), with Löwdin's projections of the states", "program": "our DFT code", "known_error": "In our tests on eleven compounds of Cr to Ni, VASP's U, which acts on other orbitals than our DFT code's, gave the d states 1 to 9 points more of the valence edge, in one made the lowest empty state another band's, and moved the d states' centre up by up to 0.4 eV and the anion's p down by up to 0.6 in the five where those were compared, while another choice of orbitals often changes a share by 10 to 60% of itself."}, "notes": ["Our DFT code projects the states on free atoms' orbitals, made orthogonal by Löwdin's method, and our own script averages over energy, so counts and shares are approximate.", "A shell's centre is the mean energy of the middle 80% of its filled states, over all its element's atoms, and its marks are the means around their 10% and 90% points. Its count includes its share of the bonds, so a formally empty shell has one too.", "What a shell has below the lowest energy that is counted, as in the 2s bands of N, O and F, is left out, so its count can be short.", "Energies are from the Fermi level, and states are counted down to −12 eV, or −17 for Ba 5p. A shell may have gaps between its marks, so its centre is a mean and needn't be a level. Weight in a distant band can pull a mark far out, and the centre too.", "The U lowers the filled states of the shell that it acts on and raises the empty ones, so these figures depend on its size.", "Densities of states are of both spins, and are converged to about 5%, except beside narrow peaks and in dips. Those at the Fermi level are averaged over about 0.1 eV, so beside a steep edge they take in its tail.", "The rest of the states lies in shells that aren't named, such as most elements' outer s, or in no orbital, as between the atoms. Most metals' empty p shells aren't projected on, so their neighbours' counts and shares take in part of that weight.", "The empty d shells of Ba and Sr are projected on for the shares, and not for the counts.", "The d shells of Ba and Sr are wide enough to take in part of the neighbours' states, so their weight at the Fermi level can be too high.", "These states are calculated without spin–orbit coupling, which would split Ba 5p.", "The remaining notes are on the crystal's structure and ground state.", "r²SCAN+U can choose the wrong magnetic order, or give one to a crystal that really has none."], "caution": "The crystal's structure or ground state is in some doubt; see the notes after the results.", "structure": {"cell": {"a": 11.027, "b": 11.028, "c": 7.742, "beta": 89.98}, "sites": [["Ba", "2a", 0, 0, 0], ["Ba", "4b", 0.2484, 0.2485, 0.9998], ["Sr", "2a", 0.0031, 0, 0.4943], ["Sr", "2a", 0.4954, 0, 0.0011], ["Sr", "2a", 0.4936, 0, 0.4932], ["Sr", "4b", 0.2486, 0.2445, 0.4936], ["Cu", "2a", 0.2485, 0, 0.2485], ["Cu", "2a", 0.2489, 0, 0.7457], ["Cu", "4b", 0.4978, 0.25, 0.2505], ["Co", "2a", 0.7467, 0, 0.2463], ["Co", "2a", 0.7465, 0, 0.7219], ["Co", "4b", 0.4978, 0.2497, 0.7445], ["O", "2a", 0.2502, 0, 0.4957], ["O", "2a", 0.2548, 0, 0.9988], ["O", "2a", 0.7473, 0, 0.0243], ["O", "2a", 0.744, 0, 0.4804], ["O", "4b", 0.1174, 0.3755, 0.2546], ["O", "4b", 0.1238, 0.1256, 0.2594], ["O", "4b", 0.1253, 0.1235, 0.7373], ["O", "4b", 0.13, 0.3842, 0.7477], ["O", "4b", 0.3659, 0.3821, 0.7353], ["O", "4b", 0.3748, 0.3717, 0.2637], ["O", "4b", 0.375, 0.1202, 0.7407], ["O", "4b", 0.3758, 0.1222, 0.2549], ["O", "4b", 0.4975, 0.247, 0.9815], ["O", "4b", 0.4999, 0.2474, 0.5111]], "relaxed_in": "r²SCAN+U (U = 2.3 eV on Co)", "starting_structure": "a calculated one from the Materials Project"}, "values": {"filled_shells": {"Ba 5p": {"electrons_per_atom": 5.9, "centre_eV": -9.9, "lower_mark_eV": -10.2, "upper_mark_eV": -7.7}, "Cu 3d": {"electrons_per_atom": 8.9, "centre_eV": -3.38, "lower_mark_eV": -5.0, "upper_mark_eV": -1.0}, "Co 3d": {"electrons_per_atom": 6.8, "centre_eV": -4.77, "lower_mark_eV": -6.8, "upper_mark_eV": -1.3}, "O 2p": {"electrons_per_atom": 5.0, "centre_eV": -2.19, "lower_mark_eV": -5.3, "upper_mark_eV": -0.4}}, "states_at_the_fermi_level_per_eV_per_atom": 0.4, "mean_states_per_eV_per_atom_in_ranges_from_the_fermi_level": {"−1.5 to 0 eV": 1.17, "−0.3 to 0 eV": 0.73, "0 to 0.3 eV": 0.25, "0 to 1.5 eV": 0.26}, "shares_at_the_fermi_level_percent": {"O 2p": 84, "Cu 3d": 8, "Co 3d": 4, "Sr 4d": 1, "the rest": 2}, "states_at_the_fermi_level_per_eV_per_atom_of_its_element": {"Ba 5d": 0.024, "Sr 4d": 0.026, "Cu 3d": 0.32, "Co 3d": 0.18, "O 2p": 0.56}}, "ground_state": {"method": "r²SCAN+U", "program": "our DFT code", "energy_above_hull_meV_per_atom": 138, "magnetic_order": "ferrimagnetic"}, "notes_on_the_results": {"notes": ["Within 1.5 eV of the Fermi level the density of states, per eV and atom and averaged over about 0.1 eV, is highest (1.53) at −1.00 eV. It stays above half of that from −1.93 to −0.12 eV, which reaches beyond those 1.5 eV. Within 1.5 eV of the Fermi level it is lowest (0.18) at +0.80 eV.", "The remaining notes are on the crystal's structure and ground state.", "In its magnetic order, a distortion shifts atoms by up to 0.02 Å, which is averaged out in the structure that is given.", "The electrons with a U may settle in several states, and this is the lowest that a search found in this cell.", "The crystal comes out as a metal with its U, which suits insulators: a U favours moments, and an order of charges or orbitals that would open a gap can be missed."]}, "run_times": {"this_property": ["Our DFT code, r²SCAN+U single point with density of states, 2 runs (80 atoms, 80 k-points, 324-point k-mesh for the density of states, spin-polarised): 40 to 68 min each on 32 vCPUs.", "Of these, the runs added for the analysis of the shells (methods run: r²SCAN+U) used 37 vCPU-hours.", "Of these, the runs added for the analysis of the Fermi level (methods run: r²SCAN+U) used 21 vCPU-hours.", "A calculation may also rest on runs that weren't added for it."]}}